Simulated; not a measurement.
{"formula": "Mn6Co5Pt", "space_group": "Immm", "property": "plasma frequency and Fermi velocity", "method": {"name": "r²SCAN", "program": "The DFT code and BoltzTraP2 26.3.1", "known_error": "In our tests on 28 metals, its plasma frequencies missed the measured ones by 13% in the median and were mostly too high, most of all in the magnets Fe and FeSn, at 1.7 and 2.6 times the measured."}, "notes": ["The sums over the Fermi surface are at 300 K, without spin–orbit coupling. The plasma frequency is Drude's, unscreened. All electrons are taken to have one mean free path λ, which isn't calculated. Correlations that make electrons heavier are left out.", "These are the figures of the magnetic order that is given, and can change much with that order.", "The remaining notes are on the crystal's structure and ground state.", "r²SCAN puts the magnetic metals Cr, Fe and Co too low in energy beside many of their compounds, so one that has been made can seem unstable, most of all where that element is among its competing phases.", "r²SCAN can give a metal moments that are too large, or that the real one lacks, and can choose the wrong order.", "r²SCAN's large moments on Mn made several metals' volumes over 5% too large in our tests."], "caution": "Some of these results are doubtful; see the notes after them.", "structure": {"cell": {"a": 4.09, "b": 5.802, "c": 12.247}, "sites": [["Mn", "4g", 0, 0.2357, 0], ["Mn", "8l", 0, 0.257, 0.3283], ["Co", "2b", 0, 0.5, 0.5], ["Co", "4i", 0, 0, 0.1674], ["Co", "4j", 0.5, 0, 0.3349], ["Pt", "2c", 0.5, 0.5, 0]], "relaxed_in": "r²SCAN", "starting_structure": "a calculated one from the Alexandria database"}, "values": {"plasma_frequency_eV": 4.1, "rms_fermi_velocity_1e5_m_per_s": 3.18, "resistivity_times_mean_free_path_1e-16_ohm_m2": 10.4, "lowest_plasma_frequency_eV": 4.01, "highest_plasma_frequency_eV": 4.19, "resistivity_times_mean_free_path_along_best_axis_1e-16_ohm_m2": 10.1, "resistivity_times_mean_free_path_along_worst_axis_1e-16_ohm_m2": 10.8, "spin_polarisation_of_current_percent": 79}, "ground_state": {"method": "r²SCAN", "program": "dft", "energy_above_hull_meV_per_atom": 70, "magnetic_order": "ferromagnetic"}, "notes_on_the_results": {"notes": ["The plasma frequency is 4.19 eV along b, 4.09 along a and 4.01 along c, with a root mean square of 4.10.", "The resistivity times λ is 10.1 × 10⁻¹⁶ Ω m² along b, 10.3 along a and 10.8 along c, with a harmonic mean of 10.4.", "The mean plasma frequency is 3.87 eV for the majority spin and 1.34 eV for the minority spin, which add in squares. In these sums the two spins have 0.70 and 0.06 states per eV and atom, with root-mean-square velocities of 3.14 and 3.58 × 10⁵ m/s. With one relaxation time, the current's spin polarisation is 79%, in favour of the majority spin.", "These figures aren't quite converged: between the two densest k-meshes that were used, the lowest, the middle and the highest plasma frequency differ by 0.18, 0.18 and 0.20 eV, and their root mean square by 5%.", "A check of the slopes at some points suggests that the interpolation makes the plasma frequency about 4% too low."]}, "run_times": {"this_property": ["r²SCAN single point with band energies, 77 runs (12 atoms, 576 k-points, spin-polarised): from 15 s (bands at 93 k-points) to 1.9 min (bands at 320 k-points) on 16 vCPUs, summing to 70 min.", "BoltzTraP2, band interpolation and Boltzmann transport, 4 runs (12 atoms, 20 bands): from 10 s (93 irreducible k-points) to 26 s (1,734 irreducible k-points) on 4 vCPUs (AMD EPYC), summing to 57 s.", "BoltzTraP2, band interpolation and Boltzmann transport, 2 runs (12 atoms, 20 bands): 89 s (5,117 irreducible k-points) and 13 min (14,700 irreducible k-points) on 32 vCPUs.", "Together these used 27 vCPU-hours."]}}